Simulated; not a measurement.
{"formula": "HfNb4In", "space_group": "Cmmm", "property": "orbital make-up of the electronic states", "method": {"name": "r²SCAN, with Löwdin's projections of the states", "program": "our DFT code", "known_error": "In our tests on 61 crystals, our DFT code and VASP agreed within 0.05 eV on a centre and 1 point on a share nine times in ten, but another choice of orbitals often changes a share by 10 to 60% of itself, and typically moves a centre by 0.1 eV, or by 0.3 for an early metal's d and 0.7 for a metal's p."}, "notes": ["Our DFT code projects the states on free atoms' orbitals, made orthogonal by Löwdin's method, and our own script averages over energy, so counts and shares are approximate.", "A shell's centre is the mean energy of the middle 80% of its filled states, over all its element's atoms, and its marks are the means around their 10% and 90% points. Its count includes its share of the bonds, so a formally empty shell has one too.", "Energies are from the Fermi level, and states are counted down to −17 eV. A shell may have gaps between its marks, so its centre is a mean and needn't be a level. Weight in a distant band can pull a mark far out, and the centre too.", "Densities of states are of both spins, and are converged to about 5%, except beside narrow peaks and in dips. Those at the Fermi level are averaged over about 0.1 eV, so beside a steep edge they take in its tail.", "The rest of the states lies in shells that aren't named, such as most elements' outer s, or in no orbital, as between the atoms. Most metals' empty p shells aren't projected on, so their neighbours' counts and shares take in part of that weight.", "These states are calculated without spin–orbit coupling, which would split Hf 5d and In 5p."], "values": {"filled_shells": {"Hf 5d": {"electrons_per_atom": 2.9, "centre_eV": -1.76, "lower_mark_eV": -3.7, "upper_mark_eV": -0.4}, "Nb 4d": {"electrons_per_atom": 4.3, "centre_eV": -1.72, "lower_mark_eV": -3.5, "upper_mark_eV": -0.5}, "In 5s": {"electrons_per_atom": 1.0, "centre_eV": -6.35, "lower_mark_eV": -7.2, "upper_mark_eV": -3.2}, "In 5p": {"electrons_per_atom": 2.3, "centre_eV": -2.59, "lower_mark_eV": -4.4, "upper_mark_eV": -0.6}}, "states_at_the_fermi_level_per_eV_per_atom": 0.7, "mean_states_per_eV_per_atom_in_ranges_from_the_fermi_level": {"−1.5 to 0 eV": 1.19, "−0.3 to 0 eV": 0.81, "0 to 0.3 eV": 0.74, "0 to 1.5 eV": 0.75}, "shares_at_the_fermi_level_percent": {"Nb 4d": 69, "Hf 5d": 13, "In 5p": 6, "In 5s": 1, "the rest": 10}, "states_at_the_fermi_level_per_eV_per_atom_of_its_element": {"Hf 5d": 0.55, "Nb 4d": 0.73, "In 5s": 0.038, "In 5p": 0.27}}, "structure": {"cell": {"a": 4.892, "b": 9.973, "c": 4.798}, "sites": [["Hf", "2a", 0, 0, 0], ["Nb", "4i", 0, 0.3111, 0], ["Nb", "4j", 0, 0.1789, 0.5], ["In", "2c", 0.5, 0, 0.5]], "relaxed_in": "r²SCAN", "starting_structure": "a calculated one from the Alexandria database"}, "ground_state": {"method": "r²SCAN", "program": "our DFT code", "energy_above_hull_meV_per_atom": 91, "magnetic_order": "none"}, "notes_on_the_results": {"notes": ["Within 1.5 eV of the Fermi level the density of states, per eV and atom and averaged over about 0.1 eV, is highest (1.55) at −0.80 eV. It stays above half of that from −2.88 to −0.12 eV, which reaches beyond those 1.5 eV. Within 1.5 eV of the Fermi level it is lowest (0.25) at +1.40 eV."]}, "run_times": {"this_property": ["Our DFT code, r²SCAN single point with density of states (6 atoms, 8×8×8 k-mesh, 3,150-point k-mesh for the density of states): 13 s on 16 vCPUs (AMD EPYC)."]}}